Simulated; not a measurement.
{"formula": "Rb3Ti3O(PO4)3(P2O7)", "space_group": "Pca2_1", "property": "relaxed structure and ground state", "method": {"name": "LAK", "program": "VASP 6.6.1", "in_general": "The crystal is relaxed with density functional theory in VASP, a plane-wave PAW code, using LAK, a meta-GGA functional, with spin. DFT starts from a learned potential's guess (PET-MAD or PET-OMat) where that lies near the starting structure, and from the starting structure too where the guess goes far. A few collinear magnetic orders are tried wherever a moment survives, and the relaxation keeps the starting symmetry unless such an order lowers it. All this is at 0 K, for perfectly ordered crystals, without zero-point energy, spin–orbit coupling, a Hubbard U or long-range dispersion forces. VASP gives the energies, forces and stresses, and our own optimiser moves the atoms and the cell, with the stress corrected for the finite cutoff."}, "structure": {"cell": {"a": 18.303, "b": 6.329, "c": 14.827}, "sites": [["Rb", "4a", 0.1495, 0.1344, 0], ["Rb", "4a", 0.1554, 0.1288, 0.5534], ["Rb", "4a", 0.1763, 0.1529, 0.2786], ["Ti", "4a", 0.044, 0.7436, 0.1512], ["Ti", "4a", 0.052, 0.7432, 0.3884], ["Ti", "4a", 0.1477, 0.7536, 0.7812], ["P", "4a", 0.004, 0.246, 0.4189], ["P", "4a", 0.0105, 0.7547, 0.6227], ["P", "4a", 0.1034, 0.2553, 0.7771], ["P", "4a", 0.2223, 0.641, 0.1287], ["P", "4a", 0.2274, 0.643, 0.438], ["O", "4a", 0.0148, 0.7534, 0.0184], ["O", "4a", 0.0286, 0.7536, 0.5227], ["O", "4a", 0.0352, 0.4393, 0.1483], ["O", "4a", 0.0393, 0.0565, 0.1455], ["O", "4a", 0.0505, 0.4388, 0.3939], ["O", "4a", 0.0524, 0.0553, 0.3962], ["O", "4a", 0.0542, 0.2537, 0.8606], ["O", "4a", 0.0607, 0.2494, 0.6889], ["O", "4a", 0.0656, 0.7614, 0.8613], ["O", "4a", 0.0714, 0.7515, 0.268], ["O", "4a", 0.0826, 0.7654, 0.6765], ["O", "4a", 0.1476, 0.7461, 0.1138], ["O", "4a", 0.1516, 0.4535, 0.7788], ["O", "4a", 0.156, 0.0665, 0.7812], ["O", "4a", 0.1568, 0.7553, 0.4112], ["O", "4a", 0.2096, 0.7587, 0.8911], ["O", "4a", 0.2217, 0.4064, 0.1328], ["O", "4a", 0.2283, 0.4088, 0.4317], ["O", "4a", 0.2321, 0.7207, 0.5419], ["O", "4a", 0.2378, 0.7572, 0.7051]], "relaxed_in": "LAK", "starting_structure": "a measured one from the Crystallography Open Database", "before_relaxation": {"space_group": "Pca2_1", "cell": {"a": 18.281, "b": 6.293, "c": 14.773}, "sites": [["Rb", "4a", 0.1493, 0.1345, 0], ["Rb", "4a", 0.1544, 0.1315, 0.5541], ["Rb", "4a", 0.1751, 0.1556, 0.2783], ["Ti", "4a", 0.0444, 0.7429, 0.1531], ["Ti", "4a", 0.051, 0.7427, 0.3904], ["Ti", "4a", 0.1474, 0.7527, 0.7808], ["P", "4a", 0.0018, 0.246, 0.4208], ["P", "4a", 0.0098, 0.7555, 0.6241], ["P", "4a", 0.1029, 0.2556, 0.7772], ["P", "4a", 0.2228, 0.645, 0.1281], ["P", "4a", 0.2265, 0.6449, 0.4366], ["O", "4a", 0.0163, 0.7577, 0.0199], ["O", "4a", 0.0284, 0.7577, 0.5237], ["O", "4a", 0.0357, 0.4382, 0.1477], ["O", "4a", 0.0393, 0.0532, 0.1478], ["O", "4a", 0.0494, 0.4421, 0.396], ["O", "4a", 0.0506, 0.0568, 0.396], ["O", "4a", 0.054, 0.2557, 0.8624], ["O", "4a", 0.0594, 0.2524, 0.6902], ["O", "4a", 0.0672, 0.7606, 0.862], ["O", "4a", 0.071, 0.748, 0.269], ["O", "4a", 0.0819, 0.7624, 0.6776], ["O", "4a", 0.1481, 0.7482, 0.1167], ["O", "4a", 0.1518, 0.4552, 0.78], ["O", "4a", 0.1548, 0.0643, 0.7798], ["O", "4a", 0.1546, 0.7575, 0.4126], ["O", "4a", 0.2128, 0.7625, 0.887], ["O", "4a", 0.2221, 0.4075, 0.1323], ["O", "4a", 0.2277, 0.4116, 0.4312], ["O", "4a", 0.2347, 0.7253, 0.5399], ["O", "4a", 0.2357, 0.7586, 0.7039]]}}, "values": {"volume_Å3_per_atom": 13.85, "density_g_per_cm3": 3.38, "formation_energy_eV_per_atom": -2.79, "band_gap_eV": 3.07, "least_direct_gap_eV": 3.12, "magnetic_order": "none"}, "measured": ["The calculation began from the structure of COD 2010096 (Duhlev, Acta Crystallographica Section C, 1994, doi:10.1107/S010827019400079X)."], "notes_on_the_results": {"notes": ["Relaxed Rb₃Ti₃O(PO₄)₃(P₂O₇): space group Pca2_1, 124 atoms in the primitive cell, 13.85 Å³ per atom, 3.38 g/cm³", "Neighbours: Rb1 has 8 O at 2.81 to 3.35 Å [3 more O at 3.45 to 3.49 Å]. Rb2 has 10 O at 2.76 to 3.40 Å [2 more O at 3.59 to 3.62 Å]. Rb3 has 9 O at 2.82 to 3.39 Å [3 more O at 3.59 to 3.68 Å]. Ti1, Ti2 and Ti3 have 6 O at 1.80 to 2.04 Å [TiO₆ octahedron, uneven bonds, angles 85 to 95°]. P1, P2, P3, P4 and P5 have 4 O at 1.49 to 1.62 Å. O1, O5, O11, O16 and O20 have 1 P at 1.52 to 1.54 Å, 1 Ti at 1.93 to 2.04 Å (P–O–Ti 143 to 177°) and 1 Rb at 3.08 to 3.39 Å. O2, O4 and O15 have 1 P at 1.52 to 1.54 Å, 1 Ti at 1.95 to 2.04 Å (P–O–Ti 144 to 178°) and 2 Rb at 3.00 to 3.35 Å. O3, O9 and O13 have 1 P at 1.53 Å and 1 Ti at 1.90 to 1.93 Å (P–O–Ti 143 to 174°). O6 has 1 P at 1.53 Å, 1 Ti at 1.98 Å (P–O–Ti 143°) and 2 Rb at 2.93 and 3.03 Å. O7, O8 and O12 have 1 P at 1.52 to 1.54 Å, 1 Ti at 1.98 to 2.00 Å (P–O–Ti 137 to 144°) and 1 Rb at 2.76 to 2.98 Å. O10 has 2 Ti at 1.80 and 1.82 Å (152° apart) and 1 Rb at 3.19 Å. O14 has 1 P at 1.54 Å, 1 Ti at 1.99 Å (P–O–Ti 137°) and 3 Rb (1 at 3.12, 1 at 3.27 and 1 at 3.40 Å). O17 and O18 have 1 P at 1.49 Å and 3 Rb at 2.82 to 3.09 Å. O19 has 2 P at 1.62 Å (134° apart) and 1 Rb at 2.94 Å. The shortest Rb–P distance is 3.49 Å, Ti–Ti 3.52 Å, Rb–Rb 3.66 Å and Rb–Ti 3.82 Å.", "Formation energy: −2.790 eV per atom, from bcc Rb (space group Im-3m), ω-Ti (space group P6/mmm, ferrimagnetic in LAK, unlike the real metal; LAK puts this form 16 meV per atom lower than hcp Ti), black P (space group Cmce; measured enthalpies usually start from red P or else from white P, which lies higher) and O₂ molecules.", "Magnetism: no moments survive from a start with parallel spins.", "Band gap (LAK): 3.07 eV, indirect, from Γ to a point near k = (0, 0.33, 0). The least direct gap is 3.12 eV, at Γ. Here k is in the reciprocal axes of the conventional cell."]}, "run_times": {"this_calculation": ["The learned potential PET-MAD, first guess at the structure, which DFT may not use (124 atoms): 45 s on 4 vCPUs (AMD EPYC).", "VASP, LAK single point, 2 runs (124 atoms): 76 min (4 k-points, spin-polarised, light settings) and 3.5 h (12 k-points) on 16 vCPUs (AMD EPYC).", "The learned potential PET-OMat, finite-difference Hessian to precondition DFT's relaxation (124 atoms): 53 s on 4 vCPUs (AMD EPYC).", "VASP, LAK relaxation (124 atoms, 4 k-points, 5 steps): 2.9 h on 32 vCPUs (AMD EPYC).", "VASP, LAK single point with band energies (124 atoms, 6 k-points, bands at 36 k-points): 5.3 h on 16 vCPUs (AMD EPYC).", "Together these used 255 vCPU-hours."]}}